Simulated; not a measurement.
{"formula": "Sc2Ti4Al3C3", "space_group": "C2/c", "property": "orbital make-up of the electronic states", "method": {"name": "r²SCAN, with Löwdin's projections of the states", "program": "our DFT code", "known_error": "In our tests on 61 crystals, our DFT code and VASP agreed within 0.05 eV on a centre and 1 point on a share nine times in ten, but another choice of orbitals often changes a share by 10 to 60% of itself, and typically moves a centre by 0.1 eV, or by 0.3 for an early metal's d and 0.7 for a metal's p."}, "notes": ["Our DFT code projects the states on free atoms' orbitals, made orthogonal by Löwdin's method, and our own script averages over energy, so counts and shares are approximate.", "A shell's centre is the mean energy of the middle 80% of its filled states, over all its element's atoms, and its marks are the means around their 10% and 90% points. Its count includes its share of the bonds, so a formally empty shell has one too.", "Energies are from the Fermi level, and states are counted down to −17 eV. A shell may have gaps between its marks, so its centre is a mean and needn't be a level. Weight in a distant band can pull a mark far out, and the centre too.", "Densities of states are of both spins, and are converged to about 5%, except beside narrow peaks and in dips. Those at the Fermi level are averaged over about 0.1 eV, so beside a steep edge they take in its tail.", "The rest of the states lies in shells that aren't named, such as most elements' outer s, or in no orbital, as between the atoms. Most metals' empty p shells aren't projected on, so their neighbours' counts and shares take in part of that weight.", "The d shell of Sc is wide enough to take in part of the neighbours' states, so its weight in the filled states and at the Fermi level can be too high."], "values": {"filled_shells": {"Sc 3d": {"electrons_per_atom": 1.7, "centre_eV": -2.13, "lower_mark_eV": null, "upper_mark_eV": -0.4}, "Ti 3d": {"electrons_per_atom": 2.8, "centre_eV": -2.23, "lower_mark_eV": null, "upper_mark_eV": -0.5}, "Al 3p": {"electrons_per_atom": 2.5, "centre_eV": -2.67, "lower_mark_eV": null, "upper_mark_eV": -0.7}, "C 2p": {"electrons_per_atom": 3.4, "centre_eV": -3.06, "lower_mark_eV": -4.4, "upper_mark_eV": -1.9}}, "states_at_the_fermi_level_per_eV_per_atom": 0.38, "mean_states_per_eV_per_atom_in_ranges_from_the_fermi_level": {"−1.5 to 0 eV": 0.53, "−0.3 to 0 eV": 0.35, "0 to 0.3 eV": 0.42, "0 to 1.5 eV": 0.54}, "shares_at_the_fermi_level_percent": {"Ti 3d": 58, "Sc 3d": 22, "Al 3p": 10, "C 2p": 4, "the rest": 6}, "states_at_the_fermi_level_per_eV_per_atom_of_its_element": {"Sc 3d": 0.49, "Ti 3d": 0.65, "Al 3p": 0.15, "C 2p": 0.058}}, "structure": {"cell": {"a": 9.422, "b": 5.443, "c": 14.157, "beta": 103.1}, "sites": [["Sc", "8f", 0.0458, 0.0812, 0.896], ["Ti", "8f", 0.1093, 0.409, 0.0781], ["Ti", "8f", 0.2274, 0.4197, 0.4219], ["Al", "4e", 0, 0.4345, 0.25], ["Al", "8f", 0.24, 0.155, 0.2504], ["C", "4c", 0.25, 0.25, 0], ["C", "8f", 0.0857, 0.2571, 0.5001]], "relaxed_in": "r²SCAN", "starting_structure": "a calculated one from the Open Quantum Materials Database"}, "ground_state": {"method": "r²SCAN", "program": "our DFT code", "energy_above_hull_meV_per_atom": 17, "magnetic_order": "none"}, "notes_on_the_results": {"notes": ["Part of Sc 3d lies far down, among the s bands, which pull its lower mark down to −6.8 eV, so that isn't given as a value.", "Part of Ti 3d lies far down, among the s bands, which pull its lower mark down to −6.1 eV, so that isn't given as a value.", "Part of Al 3p lies far down, among the s bands, which pull its lower mark down to −6.4 eV, so that isn't given as a value.", "Within 1.5 eV of the Fermi level the density of states, per eV and atom and averaged over about 0.1 eV, is highest (0.80) at −0.75 eV. It stays above half of that from −1.68 to −0.48 eV, which reaches beyond those 1.5 eV. Within 1.5 eV of the Fermi level it is lowest (0.33) at +0.40 eV."]}, "run_times": {"this_property": ["Our DFT code, r²SCAN single point with density of states (24 atoms, 8×8×8 k-mesh, 14×14×14 k-mesh for the density of states): 10 min on 16 vCPUs (AMD EPYC)."]}}